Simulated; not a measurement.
{"formula": "TlNiMnSe3", "space_group": "P2_1/m", "property": "band gap", "method": {"name": "HSE06, without phonons or spin–orbit coupling", "program": "dft", "known_error": "In our tests HSE06 left no gap in two magnets that are measured to have one of about 1 eV or more."}, "notes": ["The calculation keeps the crystal's symmetry, so it could miss a gap that needs orbitals or charges to order, or atoms to pair.", "The remaining notes are on the crystal's structure and ground state.", "Without a U, r²SCAN can turn an insulating sulfide or selenide with moments into a metal, as r²SCAN did GaV₄S₈ in our tests, though most such metals had no gap in HSE06 either.", "r²SCAN can give a metal moments that are too large, or that the real one lacks, and can choose the wrong order."], "structure": {"cell": {"a": 7.859, "b": 3.712, "c": 10.328, "beta": 111.88}, "sites": [["Tl", "2e", 0.0186, 0.25, 0.2974], ["Ni", "2e", 0.5195, 0.25, 0.5911], ["Mn", "2e", 0.477, 0.25, 0.1549], ["Se", "2e", 0.3208, 0.25, 0.8809], ["Se", "2e", 0.6724, 0.25, 0.4279], ["Se", "2e", 0.7294, 0.25, 0.8238]], "relaxed_in": "r²SCAN", "starting_structure": "a calculated one from the Open Quantum Materials Database"}, "values": {"band_gap_eV": 0.0}, "ground_state": {"method": "r²SCAN", "program": "dft", "energy_above_hull_meV_per_atom": 65, "band_gap_eV": 0.0, "band_gap_with_spin_orbit_eV": 0.0, "magnetic_order": "ferrimagnetic"}, "notes_on_the_results": {"notes": ["It isn't counted as a half-metal in HSE06: the minority spin has a gap of 1.76 eV, but the Fermi level lies at or beyond its lower edge."]}, "run_times": {"this_property": ["HSE06 single point with band energies (12 atoms, 70 k-points, bands at 14 k-points, spin-polarised): 3.0 min on 16 vCPUs (Intel Xeon).", "HSE06 single point with band energies (12 atoms, 70 k-points, bands at 14 k-points, spin-polarised): 5.6 min on 32 vCPUs (Intel Xeon).", "PBEsol+U single point, 2 runs (12 atoms, 12 k-points, spin-polarised): 12 to 14 s each on 4 vCPUs (Intel Xeon).", "PBEsol+U search for the lowest filling of the orbitals (12 atoms, 12 k-points, spin-polarised, light settings): 81 s on 4 vCPUs (Intel Xeon).", "Together these used 3.9 vCPU-hours."]}}